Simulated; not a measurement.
{"formula": "Pd3Sn", "space_group": "Pm-3m", "property": "Bader charges", "method": {"name": "r²SCAN, with Bader's analysis of the density", "program": "our DFT code", "known_error": "In our tests on over 100 crystals, our DFT code's and VASP's mean charges of an element differed by 0.01 e in the median, and by about 0.3 e at most, in perchlorates, where our DFT code's match a calculation with all the electrons."}, "notes": ["A Bader charge is not an oxidation state: in a salt it's usually smaller, and in an alloy it also counts how the atoms share the space.", "Our own script averages the atoms' charges, and gives any maximum of the density on a bond between two like atoms of a non-metal or metalloid to those atoms.", "Electrons between the atoms, as in an electride, count as an atom's unless the density has a maximum there.", "The values leave out spin–orbit coupling."], "caution": "The crystal's structure or ground state is in some doubt; see the notes after the results.", "structure": {"cell": {"a": 4.002}, "sites": [["Pd", "3c", 0, 0.5, 0.5], ["Sn", "1a", 0, 0, 0]], "relaxed_in": "r²SCAN", "starting_structure": "a measured one from the Crystallography Open Database"}, "values": {"mean_charges_e": {"Pd": -0.29, "Sn": 0.87}, "mean_basin_volumes_Å3": {"Pd": 16.2, "Sn": 15.5}}, "ground_state": {"method": "r²SCAN", "program": "our DFT code", "energy_above_hull_meV_per_atom": 0, "magnetic_order": "none"}, "notes_on_the_results": {"notes": ["The remaining notes are on the crystal's structure and ground state.", "Learned potentials relaxed some other structures of this formula and put them higher, and DFT didn't calculate them, so one may still be lower.", "Spin–orbit coupling takes the ground state's density of states at the Fermi level from 0.21 to 0.16 per eV per atom."]}, "run_times": {"this_property": ["Our DFT code, r²SCAN single point with Bader charges (4 atoms, 3,456 k-points): 12 s on 4 vCPUs (Intel Xeon)."]}}